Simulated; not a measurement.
{"formula": "Ba6Bi2Te3O18", "space_group": "Immm", "property": "electronic permittivity and Born charges", "method": {"name": "HSE06 perturbation theory, with the ions held, on the structure from r²SCAN", "program": "dft", "known_error": "In our tests of HSE06 on 19 crystals without moments, the electronic permittivity was typically 2% from the measured one, and at worst 35% too low."}, "notes": ["The indices and the reflectance, at normal incidence, hold well below the gap and above the vibrations, and the polarisability is by Clausius and Mossotti's relation. A single permittivity is a mean over directions, and the single index and the reflectance follow from the mean electronic permittivity. The principal indices are listed lowest first, and the birefringence is their spread.", "Tensors have x along a and y in the plane of a and b, and a Born tensor is that of the atom at its site's listed position, with a row for each direction of the field. An element's sites are numbered in the structure's order.", "The values leave out spin–orbit coupling.", "The remaining notes are on the crystal's structure and ground state.", "With spin–orbit coupling a gap in r²SCAN is usually too narrow, so it needn't be nearer the real one than the gap without."], "caution": "Some of these results are doubtful; see the notes after them.", "values": {"electronic_permittivity": 4.2, "refractive_index": 2.05, "principal_refractive_indices": [2.038, 2.05, 2.06], "birefringence": 0.022, "reflectance_below_the_gap": 0.118, "electronic_polarisability_Å3_per_formula_unit": 56.9, "electronic_permittivity_tensor": [[4.24, 0, 0], [0, 4.2, 0], [0, 0, 4.15]], "born_charges_e": [{"site": "Ba1", "mean": 2.82, "tensor": [[2.54, 0, 0], [0, 2.74, 0], [0, 0, 3.18]]}, {"site": "Ba2", "mean": 2.72, "tensor": [[2.86, 0, 0], [0, 2.77, 0.2], [0, 0.27, 2.55]]}, {"site": "Bi", "mean": 5.18, "tensor": [[5.36, 0, 0], [0, 5.19, 0], [0, 0, 5.0]]}, {"site": "Te1", "mean": 5.84, "tensor": [[6.56, 0, 0], [0, 4.1, 0], [0, 0, 6.85]]}, {"site": "Te2", "mean": 5.69, "tensor": [[5.48, 0, 0], [0, 6.55, 0], [0, 0, 5.04]]}, {"site": "O1", "mean": -2.11, "tensor": [[-2.06, 0, 0], [0, -1.81, 0], [0, 0, -2.45]]}, {"site": "O2", "mean": -2.63, "tensor": [[-1.73, 0, 0], [0, -4.56, -0.01], [0, -0.38, -1.59]]}, {"site": "O3", "mean": -2.65, "tensor": [[-3.19, 0, 1.49], [0, -1.6, 0], [1.47, 0, -3.17]]}, {"site": "O4", "mean": -2.57, "tensor": [[-3.2, 0, -1.49], [0, -1.72, 0], [-1.15, 0, -2.79]]}, {"site": "O5", "mean": -2.12, "tensor": [[-2.04, 0, -0.22], [0, -2.25, 0], [0.03, 0, -2.09]]}]}, "structure": {"cell": {"a": 6.003, "b": 8.519, "c": 18.053}, "sites": [["Ba", "4g", 0, 0.2776, 0], ["Ba", "8l", 0, 0.2329, 0.3467], ["Bi", "4i", 0, 0, 0.1664], ["Te", "2b", 0, 0.5, 0.5], ["Te", "4j", 0.5, 0, 0.3314], ["O", "4h", 0, 0.278, 0.5], ["O", "8l", 0, 0.2699, 0.1685], ["O", "8m", 0.2699, 0, 0.0771], ["O", "8m", 0.2713, 0, 0.2555], ["O", "8m", 0.275, 0, 0.4058]], "relaxed_in": "r²SCAN", "starting_structure": "a calculated one from the Materials Project"}, "ground_state": {"method": "r²SCAN", "program": "dft", "energy_above_hull_meV_per_atom": 0, "magnetic_order": "none"}, "notes_on_the_results": {"notes": ["Those differ slightly, which adds to the error of any difference between the runs, and can by itself fail a check.", "The field's k-mesh was a little too coarse. So HSE06's response is corrected by two thirds of the change that r²SCAN shows from that mesh to a converged one, since HSE06's electronic permittivity changed by about that share in our tests. Uncorrected, the mean electronic permittivity is 4.16.", "The structure's stability wasn't tested in HSE06. In r²SCAN a vibration at Γ is imaginary, at 70i cm⁻¹.", "The remaining notes are on the crystal's structure and ground state.", "Without spin–orbit coupling, a wide gap in r²SCAN of an oxide of Bi is typically within about 10% of the measured edge of absorption."]}, "run_times": {"this_property": ["HSE06 single point (29 atoms, 9 k-points): 25 s on 16 vCPUs (Intel Xeon).", "HSE06 DFPT permittivity and Born charges with their ground state (29 atoms, 9 k-points): 21 min on 16 vCPUs (Intel Xeon).", "r²SCAN DFPT permittivity and Born charges with their ground state (29 atoms, 9 k-points): 2.0 min on 16 vCPUs (Intel Xeon).", "r²SCAN DFPT permittivity and Born charges with their ground state (29 atoms, 24 k-points, further k-points of its own for the field's response): 88 s on 16 vCPUs (Intel Xeon).", "Together these used 6.7 vCPU-hours."]}}